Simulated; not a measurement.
{"formula": "Pt2Te4Cl", "space_group": "R-3m", "property": "relaxed structure and formation energy", "method": {"name": "r²SCAN+rVV10", "program": "our DFT code", "known_error": "On layered crystals in our tests, it missed measured formation enthalpies by 0.08 eV per atom and volumes by 1.9% on average. Its competing phases and elements may have used any of our builds. Put on one zero, their energies agreed within 0.13 meV per atom in nine of ten, but about one magnetic run in fifty ended in another state."}, "notes": ["A learned potential took the relaxation's first steps, and DFT finished it. No distortion of lower symmetry was looked for, except any that an order of spins or orbitals brings, so the crystal may be unstable against one.", "The values with spin–orbit coupling rest on a further run, with no atom moved. All the others leave it out. In our tests on six compounds, our DFT code and VASP differed by 0.01 eV per atom on average in the coupling's effect on the formation energy.", "The hull is built from a list of measured and predicted phases of these elements, in the same method. Most of those were relaxed by a learned potential and then loosely by DFT, which in a few left the potential's cell as it was.", "In our tests the cohesive energies of 22 transition metals missed by 0.4 eV per atom on average, and a compound carries its elements' errors in proportion.", "The states at the Fermi level are averaged over about 0.1 eV.", "A label such as Te1 counts that element's sites, in the structure's order.", "The formation energy is relative to fcc Pt, trigonal Te and Cl₂ molecules.", "Our list of phases has no other structure of this formula, so none was compared."], "structure": {"cell": {"a": 4.024, "c": 37.258}, "sites": [["Pt", "6c", 0, 0, 0.4289], ["Te", "6c", 0, 0, 0.1313], ["Te", "6c", 0, 0, 0.2746], ["Cl", "3a", 0, 0, 0]], "relaxed_in": "r²SCAN+rVV10", "before_relaxation": {"source": "a guess, made by putting other elements into another crystal's structure, and relaxing or resizing it with learned potentials", "space_group": "R-3m", "cell": {"a": 4.054, "c": 38.224}, "sites": [["Pt", "6c", 0, 0, 0.4273], ["Te", "6c", 0, 0, 0.129], ["Te", "6c", 0, 0, 0.275], ["Cl", "3a", 0, 0, 0]]}}, "values": {"formation_energy_eV_per_atom": -0.513, "energy_above_hull_meV_per_atom": 0, "cohesive_energy_eV_per_atom": 3.88, "band_gap_eV": 0.0, "states_at_fermi_level_per_eV_per_atom": 0.25, "unenhanced_sommerfeld_coefficient_mJ_per_K2_per_mol_of_atoms": 0.58, "density_g_per_cm3": 8.92, "volume_Å3_per_atom": 24.89, "magnetic_order": "none", "formation_energy_with_spin_orbit_eV_per_atom": -0.498, "band_gap_with_spin_orbit_eV": 0.0, "states_at_fermi_level_with_spin_orbit_per_eV_per_atom": 0.29, "dimensions_of_bonding": 2, "is_polar": false, "nearest_neighbours_Å": {"Pt–Te": 2.68, "Te–Cl": 3.19}, "neighbours": {"Pt": "6 Te (3 at 2.68 and 3 at 2.70 Å) [PtTe₆ octahedron, angles 83 to 97°]", "Te1": "3 Pt at 2.68 Å", "Te2": "3 Pt at 2.70 Å", "Cl": "6 Te at 3.19 Å"}, "lowest_mixture_of_other_formulas": [{"formula": "PtTe2", "space_group": "P-3m1", "share_of_atoms": 0.771, "formation_energy_eV_per_atom": -0.427, "structure_is_from": "the Materials Project"}, {"formula": "TeCl4", "space_group": "C2/c", "share_of_atoms": 0.143, "formation_energy_eV_per_atom": -0.803, "structure_is_from": "the Materials Project"}, {"formula": "PtTeCl", "space_group": "P4_2/mmc", "share_of_atoms": 0.086, "formation_energy_eV_per_atom": -0.572, "structure_is_from": "OQMD"}], "energy_above_that_mixture_meV_per_atom": -19}, "notes_on_the_results": {"notes": ["Through its 6 Te, Pt shares edges with 6 Pt. That count leaves out Cl.", "The strongest bonds, judged by their lengths, form layers and single Cl atoms, and the shortest contact between those is Te–Cl at 3.19 Å.", "The relaxed crystal is itself among the listed phases, one built by analogy with a form of Pt₂Te₄I.", "No lower state came from starting with parallel spins."]}, "run_times": {"relaxation_and_ground_state": ["The learned potential PET-MAD, first guess at the structure, which DFT may not use (7 atoms): 15 s on 4 vCPUs (AMD EPYC).", "Our DFT code, r²SCAN+rVV10 single point, 4 runs (7 atoms): from 9 s (64 k-points, spin-polarised) to 22 s (196 k-points, spin-polarised, light settings) on 4 vCPUs (Intel Xeon), summing to 61 s.", "Our DFT code, r²SCAN+rVV10 relaxation, 2 runs (7 atoms): 13 s (256 k-points, 7 steps) and 17 s (675 k-points, 5 steps) on 16 vCPUs (Intel Xeon).", "Our DFT code, r²SCAN+rVV10 single point with band energies (7 atoms, 338 k-points, bands at 140 k-points): 9 s on 16 vCPUs (Intel Xeon).", "Our DFT code, r²SCAN+rVV10 single point with density of states (7 atoms, 98 k-points, 784-point k-mesh for the density of states): 19 s on 4 vCPUs (Intel Xeon).", "Our DFT code, r²SCAN+rVV10+SOC single point with density of states (7 atoms, 98 k-points, 784-point k-mesh for the density of states): 21 s on 16 vCPUs (Intel Xeon).", "Together these used 22 vCPU-minutes."]}}